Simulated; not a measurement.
{"formula": "TaNi7As2", "space_group": "I4/mmm", "property": "relaxed structure and formation energy", "method": {"name": "r²SCAN", "program": "dft", "known_error": "On magnetic metals in our tests, it missed measured formation enthalpies by 0.08 eV per atom and volumes by 2% on average. Its competing phases and elements may have used any of our builds. Put on one zero, their energies agreed within 0.13 meV per atom in nine of ten, but about one magnetic run in fifty ended in another state."}, "notes": ["A learned potential took the relaxation's first steps, and DFT finished it. No distortion of lower symmetry was looked for, except any that an order of spins or orbitals brings, so the crystal may be unstable against one.", "The values with spin–orbit coupling rest on a further run, with no atom moved and the spins started along c. All the others leave it out.", "The hull is built from a list of measured and predicted phases of these elements, in the same method. Most of those were relaxed by a learned potential and then loosely by DFT, which in a few left the potential's cell as it was.", "In our tests the cohesive energies of 22 transition metals missed by 0.4 eV per atom on average, and a compound carries its elements' errors in proportion.", "The states at the Fermi level are averaged over about 0.1 eV.", "A label such as Ni1 counts that element's sites, in the structure's order.", "The formation energy is relative to bcc Ta, ferromagnetic fcc Ni and black As (not its usual form).", "Our list of phases has no other structure of this formula, so none was compared."], "caution": "Some of these results are doubtful; see the notes after them.", "structure": {"cell": {"a": 3.669, "c": 19.024}, "sites": [["Ta", "2a", 0, 0, 0], ["Ni", "2b", 0, 0, 0.5], ["Ni", "4d", 0, 0.5, 0.25], ["Ni", "8g", 0, 0.5, 0.094], ["As", "4e", 0, 0, 0.3263]], "relaxed_in": "r²SCAN", "before_relaxation": {"source": "a calculated one from the Alexandria database", "space_group": "I4/mmm", "cell": {"a": 3.715, "c": 19.133}, "sites": [["Ta", "2a", 0, 0, 0], ["Ni", "2b", 0, 0, 0.5], ["Ni", "4d", 0, 0.5, 0.25], ["Ni", "8g", 0, 0.5, 0.0944], ["As", "4e", 0, 0, 0.3259]]}}, "values": {"formation_energy_eV_per_atom": -0.237, "energy_above_hull_meV_per_atom": 50, "cohesive_energy_eV_per_atom": 4.86, "band_gap_eV": 0.0, "states_at_fermi_level_per_eV_per_atom": 0.54, "unenhanced_sommerfeld_coefficient_mJ_per_K2_per_mol_of_atoms": 1.28, "density_g_per_cm3": 9.62, "volume_Å3_per_atom": 12.8, "magnetic_order": "ferromagnetic", "kind_of_order_is_decided_in_this_method": false, "net_moment_μB_per_formula_unit": 0.83, "formation_energy_with_spin_orbit_eV_per_atom": -0.239, "band_gap_with_spin_orbit_eV": 0.0, "states_at_fermi_level_with_spin_orbit_per_eV_per_atom": 0.56, "dimensions_of_bonding": 3, "is_polar": false, "nearest_neighbours_Å": {"Ni–As": 2.34, "Ni–Ni": 2.56, "Ta–Ni": 2.56}, "neighbours": {"Ta": "12 Ni (8 at 2.56 and 4 at 2.59 Å) [cuboctahedron]", "Ni1": "8 Ni at 2.56 Å and 4 Ta at 2.59 Å [cuboctahedron]", "Ni2": "4 As at 2.34 Å and 6 Ni (4 at 2.59 and 2 at 2.97 Å) [NiAs₄ tetrahedron, angles 103 to 113°]", "Ni3": "2 As at 2.38 Å, 2 Ta at 2.56 Å and 7 Ni (2 at 2.56, 4 at 2.59 and 1 at 2.97 Å)", "As": "8 Ni (4 at 2.34 and 4 at 2.38 Å) [AsNi₈ cube]"}, "shortest_distances_of_other_pairs_Å": {"Ta–Ta": 3.67}, "lowest_mixture_of_other_formulas": [{"formula": "Ni12As5", "space_group": "I4/m", "share_of_atoms": 0.415, "formation_energy_eV_per_atom": -0.224, "structure_is_by_analogy": true}, {"formula": "TaNi3", "space_group": "I4/mmm", "share_of_atoms": 0.4, "formation_energy_eV_per_atom": -0.341, "structure_is_from": "the Materials Project"}, {"formula": "Ni11As8", "space_group": "P4_12_12", "share_of_atoms": 0.185, "formation_energy_eV_per_atom": -0.309, "structure_is_from": "the Materials Project"}], "energy_above_that_mixture_meV_per_atom": 50}, "notes_on_the_results": {"notes": ["Through its 4 As, Ni2 shares edges with 6 Ni, and corners with 16 Ni (Ni–As–Ni 103 to 179°). Through its 2 As, Ni3 shares an edge with 1 Ni, and corners with 12 Ni (Ni–As–Ni 66 to 179°). That count leaves out Ta.", "The magnetic order is undecided, since the lowest states are too close to rank with confidence. DFT often gives a metal weak moments that the real one lacks, so this one's may not be real."]}, "run_times": {"relaxation_and_ground_state": ["The learned potential PET-OMat, first guess at the structure, which DFT may not use (10 atoms): 8 s on 4 vCPUs (Intel Xeon).", "r²SCAN single point, 7 runs: from 14 s (10 atoms, 256 k-points, light settings) to 64 s (10 atoms, 675 k-points, spin-polarised) on 4 vCPUs (Intel Xeon), summing to 4.1 min.", "r²SCAN single point, 4 runs (spin-polarised): from 15 s (10 atoms, 784 k-points) to 1.7 min (40 atoms, 64 k-points, light settings) on 16 vCPUs, summing to 4.0 min.", "r²SCAN relaxation (10 atoms, 288 k-points, spin-polarised, 7 steps): 15 s on 16 vCPUs (Intel Xeon).", "r²SCAN single point, 2 runs (spin-polarised, light settings): 3.1 min (10 atoms, 256 k-points) and 6.1 min (20 atoms, 128 k-points) on 4 vCPUs (Intel Xeon).", "r²SCAN single point, 4 runs (spin-polarised, light settings): from 33 s (20 atoms, 196 k-points) to 2.2 min (40 atoms, 64 k-points) on 16 vCPUs, summing to 5.2 min.", "r²SCAN single point with band energies (10 atoms, 784 k-points, bands at 157 k-points, spin-polarised): 15 s on 16 vCPUs (AMD EPYC).", "r²SCAN single point with density of states (10 atoms, 144 k-points, 1,152-point k-mesh for the density of states, spin-polarised): 15 s on 16 vCPUs (Intel Xeon).", "r²SCAN+SOC single point with density of states (10 atoms, 144 k-points, 1,152-point k-mesh for the density of states): 19 s on 16 vCPUs (AMD EPYC).", "Together these used 3.6 vCPU-hours."]}}